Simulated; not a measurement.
{"formula": "Ni0.25Co0.75TiO3", "space_group": "R-3", "property": "random alloy", "of": {"alloy": "Ni1-xCoxTiO3", "x": 0.75}, "method": {"name": "r²SCAN+U (U = 2.3 eV on Co, 2.4 eV on Ni and 1.4 eV on Ti) on a special quasirandom cell of 80 atoms, at 0 K and without the entropy of mixing; the gap is HSE06's without spin–orbit coupling, from that cell's highest filled level to its lowest empty one", "program": "The DFT code, and icet 4.0 for the arrangement", "known_error": "In our tests on 44 magnetic insulators of 3d metals, HSE06 missed the measured gap, mostly an edge of absorption, by 0.7 eV on average, and was usually too wide."}, "notes": ["The gap is that of one small arrangement, whose outermost levels may lie on a few atoms, so it can differ in a larger cell.", "In our tests two codes' mixing energies differed by up to 1.3 meV per atom, which here would be 0.03 eV in the interaction parameter.", "r²SCAN+U can choose the wrong magnetic order for an end member, or give one to a crystal that really has none.", "The cell holds only 4 Ni atoms, so it is a rough stand-in for a random alloy.", "The distances are means over each shared site's 6 nearest atoms.", "The formation energy is relative to Co's fitted energy, Ni's fitted energy, Ti's fitted energy and O₂'s fitted energy."], "structure": {"cell": {"a": 5.071, "c": 13.865}, "sites": [[{"Ni": 0.25, "Co": 0.75}, "6c", 0, 0, 0.1448], ["Ti", "6c", 0, 0, 0.355], ["O", "18f", 0.0192, 0.7044, 0.2539]], "relaxed_in": "r²SCAN+U", "starting_structure": "one between the relaxed NiTiO3 and CoTiO3, both begun in the structure of NiTiO3, which is a measured one from the Crystallography Open Database"}, "values": {"band_gap_eV": 3.66, "mixing_energy_meV_per_atom": 0.8, "interaction_parameter_eV_per_shared_site": 0.022, "formation_energy_eV_per_atom": -2.501, "net_spin_moment_μB_per_atom": 0.0, "mean_sizes_of_spin_moments_in_atomic_spheres_μB": {"Co": 2.58, "Ni": 1.7}, "density_g_per_cm3": 4.99, "volume_Å3_per_atom": 10.29, "volume_above_vegards_law_percent": 0.0, "mean_nearest_neighbour_distances_Å": {"Ni–O": 2.09, "Co–O": 2.11}}, "ground_state": {"method": "r²SCAN+U", "program": "dft", "energy_above_hull_meV_per_atom": 1}, "notes_on_the_results": {"notes": ["The cell's spins were started in the antiferromagnetic order that was found for CoTiO3, with its ions' orbitals filled as in the end members. No other start was tried, so a lower state may exist, and a real alloy's spins may be disordered. The mixing energy is taken from each end member's own lowest state, which for NiTiO3 is antiferromagnetic.", "The search for the arrangement kept half of the Co atoms on the sites of each direction of spin, as a random alloy has them on average.", "The structure is the supercell's average, in NiTiO3's symmetry, and the atoms lie up to 0.06 Å from its sites. A learned potential took the relaxation's first steps, and DFT finished it."]}, "run_times": {"this_property": ["r²SCAN+U single point, 8 runs: from 5 s (10 atoms, 98 k-points, spin-polarised) to 11 s (20 atoms, 49 k-points, spin-polarised, light settings) on 4 vCPUs, summing to 67 s.", "r²SCAN+U single point, 8 runs (spin-polarised): from 6 s (20 atoms, 64 k-points, light settings) to 12 min (80 atoms, 48 k-points) on 16 vCPUs, summing to 13 min.", "r²SCAN+U relaxation (10 atoms, 98 k-points, spin-polarised, 7 steps): 17 s on 4 vCPUs (Intel Xeon Platinum 8488C).", "r²SCAN+U relaxation (80 atoms, 3×3×3 k-mesh, spin-polarised, 5 steps): 14 min on 16 vCPUs (Intel Xeon).", "r²SCAN+U single point with band energies, 4 runs (spin-polarised): from 12 s (20 atoms, 256 k-points, bands at 46 k-points) to 19 min (80 atoms, 48 k-points, bands at 29 k-points) on 16 vCPUs, summing to 36 min.", "r²SCAN+U single point with band energies, 2 runs (20 atoms, 256 k-points, spin-polarised): 3 s (bands at 31 k-points) and 3 s (bands at 30 k-points) on one H100 GPU.", "The learned potential PET-OMat, first guess at the structure, which DFT may not use (10 atoms): 10 s on 4 vCPUs (AMD EPYC).", "r²SCAN+U single point, 12 runs: from 6 s (10 atoms, 98 k-points, light settings) to 12 s (20 atoms, 32 k-points, spin-polarised, light settings) on 4 vCPUs (AMD EPYC), summing to 1.8 min.", "r²SCAN+U single point, 7 runs (spin-polarised): from 8 s (20 atoms, 54 k-points, light settings) to 14 s (20 atoms, 256 k-points) on 16 vCPUs (AMD EPYC), summing to 69 s.", "r²SCAN+U search for the lowest filling of the orbitals, 2 runs (spin-polarised, light settings): 10 s (20 atoms, 16 k-points) and 26 s (10 atoms, 3×3×3 k-mesh) on 4 vCPUs (AMD EPYC).", "r²SCAN+U relaxation (10 atoms, 98 k-points, spin-polarised, 6 steps): 9 s on 16 vCPUs (AMD EPYC).", "r²SCAN+U single point with band energies, 2 runs (20 atoms, 256 k-points, spin-polarised): 14 s (bands at 14 k-points) and 19 s (bands at 46 k-points) on 16 vCPUs (AMD EPYC).", "The learned potential PET-OMat, relaxations of the shaken end members, with the choice of their supercell (80 atoms): 33 s on 4 vCPUs (AMD EPYC).", "icet and the learned potential PET-OMat, search for a special quasirandom structure, and its relaxation to start DFT from, 2 runs (80 atoms): 25 to 37 s each on 4 vCPUs (AMD EPYC).", "HSE06 single point with band energies (80 atoms, 8 k-points, bands at 2 k-points, spin-polarised): 8.2 min on 32 vCPUs (Intel Xeon).", "Together these used 22 vCPU-hours and 6 s of an H100.", "Its runs, timed or not, include those on its pure end members."]}}